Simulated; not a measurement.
{"formula": "Ag3Sn2Ge3P6", "space_group": "I-43m", "property": "point defect", "of": {"defect": "Ag vacancy"}, "method": {"name": "DD-RSH-CAM supercell at one k-point, with the atoms held where r²SCAN left them after a search in PBEsol, and corrected for its size", "program": "VASP 6.6.1, with our DFT code for the band gap and the permittivities, and pydefect 0.10.1 for the correction", "known_error": "This sort of defect wasn't checked systematically, but donors' levels deeper than 0.1 eV were 0.4 eV from measured ones on average, and anion vacancies' 0.2 eV."}, "notes": ["Those differ slightly, which adds to the error of any difference between the runs, and can by itself fail a check.", "Charges from +3 to −1 were calculated, in a supercell of 56 atoms whose images lie 10.5 Å apart. There, at one mean-value k-point, away from Γ, VASP relaxed eight defect structures with PBEsol, and then, with r²SCAN, the best at each charge that the defect held. A relaxation stops, often at its first step in the second functional, once it is predicted to gain under 4 meV more in the first or 8 meV in the second, and that gain is counted. One that runs out of steps may have up to 50 meV left. The size correction (after Kumagai and Oba) uses a static permittivity of 19.5, from our DFT code's perturbation theory with r²SCAN. That functional gives this crystal a direct gap of only 0.35 eV, so the permittivity is a rough one, from a coarse k-mesh that avoids the points of high symmetry.", "A shallow level's depth isn't the hybrid's own, since the model takes its mass and permittivity from the study in r²SCAN."], "caution": "Some of these results are doubtful; see the notes after them.", "structure": {"cell": {"a": 10.541}, "sites": [["Ag", "12e", 0.1941, 0, 0], ["Sn", "8c", 0.2064, 0.2064, 0.2064], ["Ge", "12d", 0.25, 0.5, 0], ["P", "24g", 0.1253, 0.1253, 0.6341]], "relaxed_in": "r²SCAN", "starting_structure": "a measured one from the Crystallography Open Database"}, "values": {"host_band_gap_eV": 0.4, "stable_charges": [0, -1], "transition_levels": [{"charges": "0/-1", "above_valence_band_eV": 0.02, "below_conduction_band_eV": 0.38, "kind": "shallow acceptor"}]}, "ground_state": {"method": "r²SCAN", "program": "our DFT code", "energy_above_hull_meV_per_atom": 0, "magnetic_order": "none"}, "notes_on_the_results": {"notes": ["VASP then ran DD-RSH-CAM on two of the defect's structures and on the perfect cell, with the atoms held. Those are the states that were stable in r²SCAN or might become so, and the hybrid hasn't tested any other charge. The valence-band top is the perfect cell's highest level, moved by r²SCAN's step from its k-point to the true top, and the gap of 0.4 eV is DD-RSH-CAM's by our DFT code. These values leave out spin–orbit coupling, which hardly changes the ground state's gap. DD-RSH-CAM's share of exact exchange falls from 100% at short range to 5% at long range, which is the inverse of the crystal's electronic permittivity, and is half way between at 0.4 Å.", "As the Fermi level rises through the gap, the defect's charge goes from 0 to −1. (0/−1) is shallow: no deeper state of its hole was found, and a hydrogen-like model with a calculated band mass of 0.64 free-electron masses binds it by roughly 0.023 eV. No positive state was found to be stable in the gap.", "Counting from the valence-band top, the study from r²SCAN's energies, in HSE06's gap of 0.5 eV, has (0/−1) shallow, about 0.023 eV from the valence-band top by a hydrogen-like model.", "At a charge of −1, its 2 nearest P (at first 2.60 Å away) move about 0.1 Å inwards, its 4 nearest Ag (at first 2.89 Å away) move by under 0.05 Å on average, and its 2 nearest Sn (at first 3.08 Å away) move about 0.1 Å inwards.", "In DD-RSH-CAM some of the charge is in a band at a charge of 0, so that state is left out.", "These further numbers aren't settled. A state at a charge of 0 isn't counted, since some of the charge is in a band. If it is counted, then by DD-RSH-CAM's own states, at 0 and −1, (0/−1) lies 0.17 eV above the valence-band top. The energy of so spread a hole depends on the cell. At its one k-point, the perfect crystal's highest filled level lies 0.02 eV below the valence-band top, and the hole gains up to 0.09 eV by exchange with itself.", "The remaining notes are on the crystal's structure and ground state.", "The ground state's band edges weren't searched for again with spin–orbit coupling, so its gap with that may be too wide.", "In r²SCAN, a gap as narrow as this crystal's is often half the real one, or less."]}, "run_times": {"this_property": ["Our DFT code, r²SCAN DFPT permittivity and Born charges with their ground state (28 atoms, 4×4×4 k-mesh, further k-points of its own for the field's response): 3.8 min on 16 vCPUs (AMD EPYC).", "Our DFT code, RPA@r²SCAN dielectric matrix at one q-point with its ground state (28 atoms, 1 k-point, 2,443 empty bands, 100 eV screening cutoff): 76 s on 16 vCPUs (AMD EPYC).", "Our DFT code, DD-RSH-CAM single point (28 atoms, 3×3×3 k-mesh): 3.0 min on 16 vCPUs (AMD EPYC).", "Our DFT code, DD-RSH-CAM's screened stand-in single point with band energies (28 atoms, 3×3×3 k-mesh, bands at 4 k-points): 3.6 min on 32 vCPUs (AMD EPYC).", "Our DFT code, r²SCAN single point (28 atoms, 3×3×3 k-mesh): 25 s on 4 vCPUs (AMD EPYC).", "Our DFT code, HSE06 single point with band energies (28 atoms, 3×3×3 k-mesh, bands at 4 k-points): 2.5 min on 32 vCPUs (AMD EPYC).", "Our DFT code, r²SCAN single point with band energies (28 atoms, 32 k-points, bands at 4 k-points): 43 s on 4 vCPUs (AMD EPYC).", "Our DFT code, r²SCAN DFPT permittivity and Born charges with their ground state (28 atoms, 3×3×3 k-mesh): 13 min on 16 vCPUs (AMD EPYC).", "Our DFT code, r²SCAN DFPT Γ-point phonons with their ground state (28 atoms, 3×3×3 k-mesh): 43 min on 16 vCPUs (AMD EPYC).", "pydefect, finite-size charge corrections, 8 runs: 2 to 3 s each on 4 vCPUs, summing to 17 s.", "Its runs, timed or not, include those on the perfect crystal, and the semilocal search for the defect's structures."]}}